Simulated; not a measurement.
{"formula": "LaBi3Ti3O12", "space_group": "Pc", "property": "spin–orbit splittings at the band edges", "method": {"name": "r²SCAN with spin–orbit coupling", "program": "dft", "known_error": "In our tests on 11 semiconductors with no atom heavier than tellurium, r²SCAN's split-off energies were typically 5% under the measured ones (in Carrier and Wei, arXiv:cond-mat/0403409), while its gaps are usually too narrow, and its spin splittings have had only one test against measurement (Sakano et al., arXiv:1205.3005)."}, "notes": ["The bands, and so the gap, were made self-consistent with spin–orbit coupling, with no atom moved.", "Coordinates of k are in the reciprocal axes of the conventional cell."], "structure": {"cell": {"a": 16.846, "b": 5.402, "c": 5.427, "beta": 98.96}, "sites": [["La", "2a", 0.0004, 0.2475, -0.0105], ["Bi", "2a", 0.2645, 0.2603, 0.1835], ["Bi", "2a", 0.5552, 0.2296, 0.3373], ["Bi", "2a", 0.7089, 0.2717, 0.917], ["Ti", "2a", 0.129, 0.2508, 0.5686], ["Ti", "2a", 0.388, 0.2464, 0.6951], ["Ti", "2a", 0.8743, 0.2514, 0.4296], ["O", "2a", 0.0153, 0.2063, 0.4981], ["O", "2a", 0.1158, 0.4556, 0.2483], ["O", "2a", 0.141, 0.0432, 0.8481], ["O", "2a", 0.2478, 0.319, 0.5858], ["O", "2a", 0.3533, 0.0283, 0.9398], ["O", "2a", 0.3766, 0.4522, 0.375], ["O", "2a", 0.4922, 0.1967, 0.7401], ["O", "2a", 0.6311, 0.4911, 0.6027], ["O", "2a", 0.6314, 0.0095, 0.1016], ["O", "2a", 0.7688, 0.3006, 0.3683], ["O", "2a", 0.8901, 0.0072, 0.178], ["O", "2a", 0.9074, 0.4961, 0.6953]], "relaxed_in": "r²SCAN", "starting_structure": "a calculated one from the Materials Project"}, "values": {"r²SCAN_gap_without_the_coupling_eV": 2.79, "r²SCAN_gap_with_the_coupling_eV": 2.77, "valence_top_at": "near k = (0, 0.21, 0)", "conduction_bottom_at": "near k = (0.33, 0, 0)", "valence_spin_splitting_meV": 8, "conduction_spin_splitting_meV": 1, "conduction_spin_splitting_coefficient_α_eV_Å": "under 0.05"}, "ground_state": {"method": "r²SCAN", "program": "dft", "energy_above_hull_meV_per_atom": 0, "magnetic_order": "none"}, "notes_on_the_results": {"notes": ["Without the coupling, the conduction edge at Γ has three levels within 188 meV. With it, the second pair of levels there lies 94 meV higher than the first, and the third 147 meV higher. The closest fit to one threefold level has a split-off energy of under 1 meV. That doesn't count as a value, since they may be unrelated f levels of La.", "Without the coupling, the valence edge isn't a threefold level that lies clear of the other bands, so it gets no split-off energy.", "Spins at the valence edge: the band's two branches lie 7.9 meV apart. The edge is a valley away from the k-points at which time reversal makes them meet, so it has no linear coefficient. Of such points the band comes nearest to the edge at the zone-boundary point k = (0.5, 0.5, −0.5), 88 meV lower, near which its branches part by 2αk, with α of 0.21 eV Å roughly along [1 0 −3] and next to nothing across it.", "Spins at the conduction edge: the band's two branches lie within 1 meV of each other. Near the zone-boundary point k = (0.5, 0, 0) they have no splitting that is linear in k, or one with a coefficient under 0.05 eV Å. The fit gives about 0.023, which is too small to be resolved here.", "The remaining notes are on the crystal's structure and ground state.", "Without spin–orbit coupling, a wide gap in r²SCAN of an oxide of Bi is typically within about 10% of the measured edge of absorption."]}, "run_times": {"this_property": ["r²SCAN+SOC single point with band energies (38 atoms, 24 k-points, with a search for the band edges over many further k-points): 3.8 min on 16 vCPUs (AMD EPYC)."]}}